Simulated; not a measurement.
{"formula": "ZnCoPdO4", "space_group": "Imma", "property": "magnetic ground state among collinear orders", "method": {"name": "r²SCAN", "program": "dft", "known_error": "On insulators without a U in our tests, it told rightly whether a magnet has a net moment or is an antiferromagnet in 124 of 135, missed measured ordered moments by 0.4 μB on average, and gave an order to 9 of 22 that really have none. Its competing phases and elements may have used any of our builds. Put on one zero, their energies agreed within 0.13 meV per atom in nine of ten, but about one magnetic run in fifty ended in another state."}, "notes": ["The moments are spins alone, and a site's is that within a sphere whose radius is about 0.4 of its atom's shortest bond.", "A label such as O1 counts that element's sites, in the structure's order."], "caution": "Some of these results are doubtful; see the notes after them.", "values": {"magnetic_order": "antiferromagnetic", "kind_of_order_is_decided_in_this_method": true, "net_moment_μB_per_formula_unit": 0.0, "site_moments_μB": {"Pd": [0.5, -0.5], "O1": [0.15, -0.15]}, "list_of_orders": [{"order": "the ground state's order (spins opposed in none of the Pd–Pd pairs at 2.92 Å, all at 5.23 Å and none at 5.75 Å)", "energy_meV_per_magnetic_atom": -14.6}, {"order": "spins opposed in all of the Pd–Pd pairs at 2.92 Å, none at 5.23 Å and none at 5.75 Å", "energy_meV_per_magnetic_atom": -11.7}, {"order": "spins opposed in none of the Pd–Pd pairs at 2.92 Å, half at 5.23 Å and all at 5.75 Å", "energy_meV_per_magnetic_atom": -7.6}, {"order": "spins opposed in half of the Pd–Pd pairs at 2.92 Å, half at 5.23 Å and all at 5.75 Å", "energy_meV_per_magnetic_atom": -6.8}, {"order": "parallel spins", "energy_meV_per_magnetic_atom": 0}]}, "structure": {"cell": {"a": 5.749, "b": 5.835, "c": 8.75}, "sites": [["Zn", "4e", 0, 0.25, 0.6185], ["Co", "4c", 0.25, 0.25, 0.25], ["Pd", "4a", 0, 0, 0], ["O", "8h", 0, 0.0302, 0.2563], ["O", "8i", 0.2384, 0.25, 0.0323]], "relaxed_in": "r²SCAN", "starting_structure": "a calculated one from the Alexandria database"}, "ground_state": {"method": "r²SCAN", "program": "dft", "energy_above_hull_meV_per_atom": 101}, "notes_on_the_results": {"notes": ["By their coarse meshes of k-points, the list's energies can be several meV off.", "Spins are parallel out to 2.92 Å, and opposed in all of the Pd–Pd pairs at 5.23 Å and in none at 5.75 Å. The spins form alternating (001) layers, 4.4 Å apart.", "This is the lowest state found from 14 collinear starts. The list's distances and energies, per Pd, are from rougher runs with fewer k-points, on the structure relaxed from parallel spins. With the full k-points, and relaxed only where that promised a gain, this state lies 14.6 meV per Pd below parallel spins. Relaxing this order promised next to no gain, so its structure is the one to which the parallel start relaxed. The list leaves out further states, from −6.8 up.", "Without a U, the gap in r²SCAN of a compound with moments on an open d shell can be several times too narrow."]}}